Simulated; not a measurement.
{"formula": "Sc2RhSi2", "space_group": "C2/m", "property": "orbital make-up of the electronic states", "method": {"name": "r²SCAN, with Löwdin's projections of the states", "program": "our DFT code", "known_error": "In our tests on 61 crystals, our DFT code and VASP agreed within 0.05 eV on a centre and 1 point on a share nine times in ten, but another choice of orbitals often changes a share by 10 to 60% of itself, and typically moves a centre by 0.1 eV, or by 0.3 for an early metal's d and 0.7 for a metal's p."}, "notes": ["Our DFT code projects the states on free atoms' orbitals, made orthogonal by Löwdin's method, and our own script averages over energy, so counts and shares are approximate.", "A shell's centre is the mean energy of the middle 80% of its filled states, over all its element's atoms, and its marks are the means around their 10% and 90% points. Its count includes its share of the bonds, so a formally empty shell has one too.", "Energies are from the Fermi level, and states are counted down to −12 eV, or −17 for Sc 3d and Si 3p. A shell may have gaps between its marks, so its centre is a mean and needn't be a level. Weight in a distant band can pull a mark far out, and the centre too.", "Densities of states are of both spins, and are converged to about 5%, except beside narrow peaks and in dips. Those at the Fermi level are averaged over about 0.1 eV, so beside a steep edge they take in its tail.", "The rest of the states lies in shells that aren't named, such as most elements' outer s, or in no orbital, as between the atoms. Most metals' empty p shells aren't projected on, so their neighbours' counts and shares take in part of that weight.", "The d shell of Sc is wide enough to take in part of the neighbours' states, so its weight in the filled states and at the Fermi level can be too high."], "structure": {"cell": {"a": 10.076, "b": 4.032, "c": 9.511, "beta": 118.28}, "sites": [["Sc", "4i", 0.0018, 0, 0.1751], ["Sc", "4i", 0.1818, 0, 0.6068], ["Rh", "4i", 0.2756, 0, 0.1299], ["Si", "4i", 0.363, 0, 0.9308], ["Si", "4i", 0.4825, 0, 0.6198]], "relaxed_in": "r²SCAN", "starting_structure": "a calculated one from the Alexandria database"}, "values": {"filled_shells": {"Sc 3d": {"electrons_per_atom": 1.9, "centre_eV": -2.06, "lower_mark_eV": -6.1, "upper_mark_eV": -0.3}, "Rh 4d": {"electrons_per_atom": 8.4, "centre_eV": -3.28, "lower_mark_eV": -5.3, "upper_mark_eV": -1.4}, "Si 3p": {"electrons_per_atom": 3.1, "centre_eV": -3.32, "lower_mark_eV": -6.2, "upper_mark_eV": -1.0}}, "states_at_the_fermi_level_per_eV_per_atom": 0.5, "mean_states_per_eV_per_atom_in_ranges_from_the_fermi_level": {"−1.5 to 0 eV": 0.54, "−0.3 to 0 eV": 0.54, "0 to 0.3 eV": 0.58, "0 to 1.5 eV": 0.55}, "shares_at_the_fermi_level_percent": {"Sc 3d": 58, "Rh 4d": 17, "Si 3p": 16, "the rest": 8}, "states_at_the_fermi_level_per_eV_per_atom_of_its_element": {"Sc 3d": 0.73, "Rh 4d": 0.44, "Si 3p": 0.2}}, "ground_state": {"method": "r²SCAN", "program": "our DFT code", "energy_above_hull_meV_per_atom": 18, "magnetic_order": "none"}, "notes_on_the_results": {"notes": ["Within 1.5 eV of the Fermi level the density of states, per eV and atom and averaged over about 0.1 eV, is highest (0.75) at −1.40 eV. Within 1.5 eV of the Fermi level it is lowest (0.32) at −0.65 eV."]}, "run_times": {"this_property": ["Our DFT code, r²SCAN single point with density of states (10 atoms, 10×10×10 k-mesh, 18×18×18 k-mesh for the density of states): 76 s on 16 vCPUs (AMD EPYC)."]}}